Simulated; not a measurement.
{"formula": "TmZn12", "space_group": "I4/mmm", "property": "plasma frequency and Fermi velocity", "method": {"name": "r²SCAN", "program": "Our DFT code and BoltzTraP2 26.3.1", "known_error": "In our tests on 28 metals, its plasma frequencies missed the measured ones by 13% in the median and were mostly too high, most of all in the magnets Fe and FeSn, at 1.7 and 2.6 times the measured."}, "notes": ["BoltzTraP2 interpolated the bands from 714 irreducible k-points. The sums over the Fermi surface are at 300 K, without spin–orbit coupling. The plasma frequency is Drude's, unscreened. All electrons are taken to have one mean free path λ, which isn't calculated. Correlations that make electrons heavier are left out.", "The remaining notes are on the crystal's structure and ground state.", "Tm is calculated as trivalent, with its 4f electrons held in the core, so their moment and levels are left out. Its PAW file is pslibrary's, regenerated with an added f projector that was set by agreement with VASP."], "values": {"plasma_frequency_eV": 5.95, "rms_fermi_velocity_1e5_m_per_s": 10.8, "resistivity_times_mean_free_path_1e-16_ohm_m2": 15.7, "lowest_plasma_frequency_eV": 5.22, "highest_plasma_frequency_eV": 7.19, "resistivity_times_mean_free_path_along_best_axis_1e-16_ohm_m2": 11.1, "resistivity_times_mean_free_path_along_worst_axis_1e-16_ohm_m2": 19.9}, "structure": {"cell": {"a": 8.716, "c": 5.112}, "sites": [["Tm", "2a", 0, 0, 0], ["Zn", "8f", 0.25, 0.25, 0.25], ["Zn", "8i", 0.3538, 0, 0], ["Zn", "8j", 0.2835, 0.5, 0]], "relaxed_in": "r²SCAN", "starting_structure": "a calculated one from the Materials Project"}, "ground_state": {"method": "r²SCAN", "program": "our DFT code", "energy_above_hull_meV_per_atom": 0, "magnetic_order_without_4f_moments": "none"}, "notes_on_the_results": {"notes": ["The plasma frequency is 5.22 eV in the ab plane and 7.19 along c, with a root mean square of 5.95. On their own k-mesh, these sums have 0.17 states per eV and atom at the Fermi level.", "The resistivity times λ is 19.9 × 10⁻¹⁶ Ω m² in the ab plane and 11.1 along c, with a harmonic mean of 15.7."]}, "run_times": {"this_property": ["Our DFT code, r²SCAN single point with band energies (13 atoms, 256 k-points, bands at 51 k-points): 20 s on 4 vCPUs (AMD EPYC).", "Our DFT code, r²SCAN single point with band energies, 6 runs (13 atoms, 256 k-points): from 11 s (bands at 120 k-points) to 33 s (bands at 714 k-points) on 16 vCPUs (AMD EPYC), summing to 2.1 min.", "BoltzTraP2, band interpolation and Boltzmann transport, 4 runs (13 atoms, 5 bands): from 8 s (120 irreducible k-points) to 10 s (714 irreducible k-points) on 4 vCPUs (AMD EPYC), summing to 35 s.", "Together these used 37 vCPU-minutes."]}}